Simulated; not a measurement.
{"formula": "Pd8GeSb2", "space_group": "C2/m", "property": "Mössbauer parameters", "of": {"nucleus": "121Sb"}, "method": {"name": "r²SCAN", "program": "dft", "known_error": "In our tests its isomer shifts missed 16 measured ones by 0.5 mm/s on average, and its quadrupole couplings missed 83 measured ones of various elements, three of them Sb's, by 10% in the median."}, "notes": ["The parameters are for atoms at rest. Velocities are for the γ ray of 37.13 keV. The coupling is eQVzz, for the ground level's tabulated quadrupole moment Q of −543 mb (Stone, IAEA, INDC(NDS)-0833, 2021).", "The isomer shift is against InSb, from the density at the nucleus by a straight line that is fitted to the measured shifts of 16 sites. In our tests that line put InSb itself at +0.47 mm/s, and not at zero. How well it ranks similar crystals hasn't been tested.", "Spin–orbit coupling is left out, which can move the gradients at and beside Sb. In our tests it moved some heavy elements' by next to nothing, and Bi's in Bi₂Se₃ by over half."], "caution": "Some of these results are doubtful; see the notes after them.", "values": {"sites": {"Sb": {"isomer_shift_mm_per_s": 1.69, "quadrupole_coupling_mm_per_s": -1.58, "Vzz_1e21_V_per_m2": 3.61, "asymmetry": 0.44, "Vzz_axis": "along a"}}}, "structure": {"cell": {"a": 14.406, "b": 4.286, "c": 6.312, "beta": 112.32}, "sites": [["Pd", "4i", 0.09, 0, 0.4298], ["Pd", "4i", 0.1636, 0, 0.9395], ["Pd", "4i", 0.3104, 0, 0.7307], ["Pd", "4i", 0.4758, 0, 0.1957], ["Ge", "2a", 0, 0, 0], ["Sb", "4i", 0.3236, 0, 0.3257]], "relaxed_in": "r²SCAN", "starting_structure": "a calculated one from the Alexandria database"}, "ground_state": {"method": "r²SCAN", "program": "dft", "energy_above_hull_meV_per_atom": 31, "magnetic_order": "none"}, "notes_on_the_results": {"notes": ["At Sb, a coarser mesh of k-points changes the quadrupole coupling by 0.10 mm/s.", "By Löwdin's projections, Sb's valence shell holds 1.54 s and 3.31 p electrons, of which the p orbital along the axis of Vzz holds 1.07 electrons, and the two across it 1.12 each on average. These counts move charge from anions to cations, so they compare only between sites with like neighbours, and to about 0.03 electron. In our tests an imbalance of under 0.2 electron followed the gradient poorly. In a few test crystals an s electron was worth about −19 mm/s of shift, and a p electron +1."]}, "run_times": {"this_property": ["r²SCAN single point with electric field gradients, 2 runs (11 atoms): 11 s (512 k-points) and 26 s (1,080 k-points) on 16 vCPUs (AMD EPYC).", "r²SCAN single point (11 atoms, 512 k-points): 25 s on 16 vCPUs (AMD EPYC).", "Together these used 17 vCPU-minutes."]}}